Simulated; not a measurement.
{"formula": "Nd3Pt7Sb4", "space_group": "C2/m", "property": "Mössbauer parameters", "of": {"nucleus": "121Sb"}, "method": {"name": "r²SCAN", "program": "our DFT code", "known_error": "In our tests its isomer shifts missed 16 measured ones by 0.5 mm/s on average, and its quadrupole couplings missed 83 measured ones of various elements, three of them Sb's, by 10% in the median."}, "notes": ["The parameters are for atoms at rest. Velocities are for the γ ray of 37.13 keV. The coupling is eQVzz, for the ground level's tabulated quadrupole moment Q of −543 mb (Stone, IAEA, INDC(NDS)-0833, 2021). A site's number counts its element's sites in the structure's order.", "The isomer shift is against InSb, from the density at the nucleus by a straight line that is fitted to the measured shifts of 16 sites. In our tests that line put InSb itself at +0.47 mm/s, and not at zero. How well it ranks similar crystals hasn't been tested. Any hyperfine field from the 4f moments of Nd is left out.", "Spin–orbit coupling is left out, which can move the gradients at and beside Pt and Sb. In our tests it moved some heavy elements' by next to nothing, and Bi's in Bi₂Se₃ by over half.", "Where the asymmetry is near 1, the signs and Vzz's axis say little.", "The remaining notes are on the crystal's structure and ground state.", "Nd is calculated as trivalent, with its 4f electrons held in the core, so their moment and levels are left out. Its PAW file is pslibrary's, regenerated with an added f projector that was set by agreement with VASP.", "The ground state's values with spin–orbit coupling are our DFT code's without it, plus the changes that VASP finds in r²SCAN, since our DFT code can't add it with our PAW files that hold 4f electrons in the core."], "values": {"sites": {"Sb1": {"isomer_shift_mm_per_s": 0.84, "quadrupole_coupling_mm_per_s": -6.4, "Vzz_1e21_V_per_m2": 14.6, "asymmetry": 0.85, "Vzz_axis": "at 54° to its shortest bond (to Pt)"}, "Sb2": {"isomer_shift_mm_per_s": 1.86, "quadrupole_coupling_mm_per_s": -3.93, "Vzz_1e21_V_per_m2": 8.97, "asymmetry": 0.59, "Vzz_axis": "towards a neighbouring Pt"}}, "mean_isomer_shift_mm_per_s": 1.35}, "structure": {"cell": {"a": 16.662, "b": 4.308, "c": 10.453, "beta": 128.74}, "sites": [["Nd", "2a", 0, 0, 0], ["Nd", "4i", 0.3285, 0, 0.3162], ["Pt", "2c", 0, 0, 0.5], ["Pt", "4i", 0.1233, 0, 0.8466], ["Pt", "4i", 0.3288, 0, 0.7264], ["Pt", "4i", 0.4848, 0, 0.6798], ["Sb", "4i", 0.1379, 0, 0.4075], ["Sb", "4i", 0.3278, 0, 0.9736]], "relaxed_in": "r²SCAN", "starting_structure": "a measured one from the Crystallography Open Database"}, "ground_state": {"method": "r²SCAN", "program": "our DFT code", "energy_above_hull_meV_per_atom": 19, "magnetic_order_without_4f_moments": "none"}, "notes_on_the_results": {"notes": ["By Löwdin's projections, Sb1's valence shell holds 1.62 s and 3.49 p electrons, of which the p orbital along the axis of Vzz holds 1.08 electrons, and the two across it 1.20 each on average; Sb2's valence shell holds 1.55 s and 3.51 p electrons, of which the p orbital along the axis of Vzz holds 1.14 electrons, and the two across it 1.18 each on average. These counts move charge from anions to cations, so they compare only between sites with like neighbours, and to about 0.03 electron. In our tests an imbalance of under 0.2 electron followed the gradient poorly. In a few test crystals an s electron was worth about −19 mm/s of shift, and a p electron +1."]}, "run_times": {"this_property": ["Our DFT code, r²SCAN single point with electric field gradients, 2 runs (14 atoms): 18 s (288 k-points) and 41 s (648 k-points) on 16 vCPUs (AMD EPYC).", "Our DFT code, r²SCAN single point (14 atoms, 288 k-points): 29 s on 16 vCPUs (AMD EPYC).", "Together these used 23 vCPU-minutes."]}}